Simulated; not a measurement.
{"property": "binding of a point defect to a dislocation", "host": "AlAs", "host_structure": "zinc-blende", "dislocation": "30° Shockley partial", "burgers_vector": "1/6⟨112⟩, 2.32 Å long", "line": "⟨110⟩", "glide_plane": "{111}", "core": "Al core", "form": "glide set, with its core atoms paired along the line", "defect": "Al vacancy", "series": ["Substitutes for Al, and its vacancy, at the 30° Shockley partial (Al core) in AlAs, by defect", "Al vacancy at the dislocations of AlAs, by dislocation"], "definition": "The defect's energy in the perfect crystal less that at its best place found at the core, each over the same cell without it, so that a positive value means attraction. The defect is defined by the atoms added and removed, and may take any shape. The main value has the Fermi level at the middle of each method's own gap, and on each side the charge that HSE06 makes stable there, among those found. The cores' own bands keep their filling.", "cell": "A periodic cell of 576 atoms, 16.1 Å long along the line, has two straight dislocations of opposite sign, joined by a ribbon of intrinsic stacking fault. Each lies 19 Å from the nearest other, and the cell was strained to cancel its mean stress, except along the line. The two cores are chemically unlike, and can carry opposite charges, which shifts each one's electrostatic potential. One dislocation takes the defect.", "method": "Plane-wave PAW DFT in our DFT code, at 0 K, with no vibrations or spin–orbit coupling. Every run has a cutoff of 330 eV (the middle of its fade, and below the program's default for many elements), with our DFT code's larger frozen core for As, and Gaussian smearing of 0.01 eV. r²SCAN relaxed the structures, at its own lattice. The values in HSE06 and a dielectric-dependent r²SCAN hybrid (12.1% exact exchange, which is 1/ε∞ in r²SCAN) are single points on those. Each supercell's energy follows our DFT code's search for lower electronic states, magnetic ones included. The reference is a perfect supercell of 576 atoms with the same length along the line. Forces are under 0.02 eV/Å, at the k-point (¼, ¼, ¼). Charged cells have Kumagai and Oba's correction, with r²SCAN's static permittivity (a mean of 10.3), and the two cells are aligned by the potential at the atoms farthest from the cores. A charge counts only where our own test finds its carriers bound to the defect, and not spread through the cell or along a core. A carrier that only a hybrid's own relaxation would trap is missed.", "search": "At the core the learned potential PET-MAD made 62 relaxations, from unlike sites and from random leaps. At each charge of the main search another learned potential relaxed 42 starts. In 160 more in all, a neighbour had filled the vacancy. DFT relaxed 26 structures: the lowest of those and some sites picked for their strain or bonding, and at other charges its own lowest. The perfect crystal was searched likewise, with 21 in DFT.", "known_errors": "This kind of calculation missed its small check against measurements. In Si, r²SCAN binds neutral O 44% and neutral B 90% more strongly than measured, and neutral Au 53% more weakly, though measurements average over sites. A weaker check of sites, mostly against images of nitride alloys, passed with 9 of 10: in eight cases in GaN, AlN and diamond (four from one experiment) r²SCAN puts the solute on the observed side of the core, as its size alone would, and in GaN it picks the dislocation that gathers more Al, but not the one that gathers more Mg. Binding energies in other hosts, and the charge levels, are unchecked. In 15 repeats, a cell with 1.8 times the atoms changed r²SCAN's binding by 0.025 eV (3%) on average, and by up to 0.08 eV (20%) for a charged dopant in GaAs. In 5, a longer line changed it by 0.016 eV (1%) on average. In 29 random cases, two searches from different seeds, one twice as wide and neither with exchanges of atoms, gave main values within 0.05 eV in 25. For a vacancy and an interstitial in SiC they differed by 0.6 and 0.7 eV (19 and 66%). In 6 cases the energy at some charge differed by over 0.1 eV, so the other charges and the levels are less sure. On 67 bindings in 14 semiconductors, r²SCAN in VASP differed by 0.024 eV (2%) on average, and at most by 0.18 eV (43%), for Cu in InP. That leaves out five in which VASP ended in another spin state, and those in which it gave no value. In 58 tests of r²SCAN, PBEsol and RPBE on small cells, these settings gave forces within 0.5% of those at 600 eV with the default cores.", "doubts": ["A charged defect's binding here includes the electrostatic potential of a charged line, which depends on the distance to the other core, and in a real crystal on its screening.", "Some of these results are doubtful; see the notes after them."], "charge": {"at_the_core": 1, "in_the_perfect_crystal": -2}, "binding_energy_eV": {"r²SCAN": 2.66, "HSE06": 2.94, "dielectric-dependent r²SCAN hybrid": 2.85}, "agreement": "All find attraction. They span 0.28 eV, or 10% of their mean size.", "by_charge": {"+3": {"r²SCAN at the core": "leaves holes in a band", "r²SCAN in the perfect crystal": "1 As at 2.28 Å from the defect's middle, 0.0 μB"}, "+2": {"r²SCAN at the core": "3 As + 1 Al at 1.96–2.55 Å from the defect's middle, 1.0 μB, but not stable while the clean core is neutral, so the core itself may hold these carriers", "r²SCAN in the perfect crystal": "1 As + 3 Al at 2.29–2.66 Å from the defect's middle, 1.0 μB"}, "+1": {"r²SCAN at the core": "3 As + 1 Al at 2.01–2.57 Å from the defect's middle, 0.0 μB", "r²SCAN in the perfect crystal": "3 Al + 1 As at 2.18–2.37 Å from the defect's middle, 0.0 μB", "binding_eV": {"r²SCAN": 3.62, "HSE06": 3.46}}, "0": {"r²SCAN at the core": "3 As + 1 Al at 1.95–2.42 Å from the defect's middle, 1.0 μB", "r²SCAN in the perfect crystal": "4 As at 2.41–2.43 Å from the defect's middle, 3.0 μB", "binding_eV": {"r²SCAN": 2.76}}, "−1": {"r²SCAN at the core": "3 As + 1 Al at 1.94–2.42 Å from the defect's middle, 0.0 μB", "r²SCAN in the perfect crystal": "4 As at 2.22–2.51 Å from the defect's middle, 2.0 μB", "binding_eV": {"r²SCAN": 2.32, "HSE06": 2.41}}, "−2": {"r²SCAN at the core": "changes the other dislocation's bonds, probably by passing carriers to it", "r²SCAN in the perfect crystal": "4 As at 2.24–2.47 Å from the defect's middle, 1.0 μB"}, "−3": {"r²SCAN at the core": "changes the other dislocation's bonds, probably by passing carriers to it", "r²SCAN in the perfect crystal": "4 As at 2.24 Å from the defect's middle, 0.0 μB"}}, "charge_levels": {"about": "Transitions between the charges that count, in eV above the perfect crystal's valence edge, so with no shallow, hydrogen-like ones. HSE06 has only the charges that r²SCAN makes stable in or near its gap, at the core or in the crystal. The core's are given only within the window in which the clean core stays neutral, as judged by the clean array's bands and by opening a bond to trap two carriers.", "r²SCAN": {"crystal's_gap": 1.81, "in_the_perfect_crystal": {"+3/+1": 0.27, "+1/0": 0.34, "0/−1": 0.56, "−1/−2": 0.85, "−2/−3": 1.19}, "window": [0.69, 1.4], "at_the_core": {"+1/−1": 1.1}, "binding_eV_with_the_Fermi_level_at_the_window's_ends": [3.14, 1.56]}, "HSE06": {"crystal's_gap": 2.09, "in_the_perfect_crystal": {"+3/+1": 0.5, "+1/−1": 0.79, "−1/−2": 1.03, "−2/−3": 1.37}, "window": [0.86, 1.83], "at_the_core": {"+1/−1": 1.31}, "binding_eV_with_the_Fermi_level_at_the_window's_ends": [3.32, 1.15]}}, "structures_in_r²SCAN": {"about": "Of the main states. Atoms are given in Å from the middle of the defect, with z along the line, and at the core y normal to {111}. The crystal's nearest neighbours are 2.46 Å apart.", "clean_core": {"period_ang": 8.03, "in_8.03_ang_of_line": {"rings_of_3_4_5_or_7_atoms": {"5": 3}, "atoms_without_their_four_usual_neighbours": {"Al bonded to 1 Al and 3 As": 2}}, "shortest_and_longest_bonds_ang": {"Al–As": [2.41, 2.56], "Al–Al": [2.59, 2.59]}, "least_and_greatest_bond_angle_deg": [87, 128]}, "at_the_core": {"ang_from_the_core's_middle": 0.6, "side": "the extra half-plane's (compressed)", "clean_site's_Voronoi_volume_percent_over_the_crystal's": 1.9, "clean_site's_neighbours": {"Al": 1, "As": 3}, "electron's_potential_energy_at_the_clean_site_over_the_far_atoms'_eV": 0.93, "nearest_atoms": "3 As + 1 Al at 2.01–2.57 Å from the defect's middle", "ang_off_its_site": 1.49, "host_atoms_that_moved_over_0.3_bonds": 2, "moment_added_to_the_cell_muB": 0.0, "charge_correction_eV": 0.08, "atoms": ["As 1.77 -0.93 -0.13", "As 0.05 2.11 0.85", "Al 0.36 -0.09 -2.33", "As -1.71 -0.93 1.69", "Al -2.98 -0.15 -0.44", "As -1.89 -1.03 -2.48", "Al -1.03 3.16 -1.00", "Al 3.05 -0.16 2.01", "As 0.09 2.27 -3.03", "Al 2.22 3.10 0.58", "Al 1.79 -3.41 -0.17", "Al 3.39 -0.28 -1.82", "Al -0.29 -0.10 3.92", "As -3.31 2.26 -0.88", "Al -1.75 -3.41 1.68", "Al -1.10 3.14 2.73", "As -0.56 -4.26 -0.32", "As 3.49 2.19 -1.42"]}, "in_the_perfect_crystal": {"nearest_atoms": "4 As at 2.24–2.47 Å from the defect's middle", "ang_off_its_site": 0.0, "host_atoms_that_moved_over_0.3_bonds": 0, "moment_added_to_the_cell_muB": 1.0, "charge_correction_eV": 0.29, "atoms": ["As 0.03 2.23 0.04", "As -2.10 -0.77 0.04", "As 1.08 -0.77 -1.81", "As 1.16 -0.82 2.02", "Al -1.08 3.21 -1.88", "Al -3.39 -0.05 -1.88", "Al 0.07 -0.05 -3.89", "Al -1.10 3.26 1.91", "Al -3.44 -0.05 1.91", "Al 2.20 3.26 -0.01", "Al -2.34 -3.16 -0.01", "Al 3.37 -0.04 -2.04", "Al 1.16 -3.16 -2.04", "Al 3.45 0.02 1.96", "Al 1.13 -3.27 1.96", "Al -0.03 0.02 3.99"]}}, "notes_on_the_results": {"doubts": ["Atoms over two bonds from the defect moved by up to 0.7 Å, so the core has shifted or been rebuilt, and the value holds for one defect in each 16 Å of line."]}, "run_times": ["r²SCAN relaxation of the host alone in the dipole's cell, with a search for lower electronic states, in our DFT code (576 atoms): 28 s on one H100.", "a search of a defect's sites and shapes, with the learned potential PET-MAD, 2 runs (576 atoms): 143 to 171 s each on 16 vCPUs (Intel Xeon).", "r²SCAN relaxation of the defect in the dipole's cell, with a search for lower electronic states, in our DFT code, 26 runs (575 atoms): 28 to 129 s each on one H100.", "relaxations with a learned potential, and not DFT, 25 runs (575 atoms): 4 to 18 s each on one shared H100.", "HSE06 single point of the defect in the dipole's cell, with a search for lower electronic states, in our DFT code, 3 runs (575 atoms): 49 to 50 s each on one H100.", "HSE06 single point of the host alone in the dipole's cell, with a search for lower electronic states, in our DFT code (576 atoms): 48 s on one H100.", "r²SCAN relaxation of carriers that the clean core traps, in the dipole's cell, with a search for lower electronic states, in our DFT code, 2 runs (576 atoms): 27 to 141 s each on one H100.", "HSE06 single point of carriers that the clean core traps, in the dipole's cell, with a search for lower electronic states, in our DFT code (576 atoms): 49 s on one H100.", "dielectric-dependent r²SCAN hybrid single point of the defect in the dipole's cell, with a search for lower electronic states, in our DFT code (575 atoms): 67 s on one H100.", "dielectric-dependent r²SCAN hybrid single point of the host alone in the dipole's cell, with a search for lower electronic states, in our DFT code (576 atoms): 67 s on one H100.", "r²SCAN relaxation of the host alone in the perfect supercell, with a search for lower electronic states, in our DFT code (576 atoms): 24 s on one H100.", "r²SCAN relaxation of the defect in the perfect supercell, with a search for lower electronic states, in our DFT code, 21 runs (575 atoms): 27 to 171 s each on one H100.", "HSE06 single point of the defect in the perfect supercell, with a search for lower electronic states, in our DFT code, 6 runs (575 atoms): 46 to 97 s each on one H100.", "HSE06 single point of the host alone in the perfect supercell, with a search for lower electronic states, in our DFT code (576 atoms): 50 s on one H100.", "dielectric-dependent r²SCAN hybrid single point of the defect in the perfect supercell, with a search for lower electronic states, in our DFT code (575 atoms): 65 s on one H100.", "dielectric-dependent r²SCAN hybrid single point of the host alone in the perfect supercell, with a search for lower electronic states, in our DFT code (576 atoms): 72 s on one H100."]}